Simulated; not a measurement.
{"film": "amorphous In–Sn oxide (In:Sn = 5:1)", "defect": "an oxygen vacancy", "series": "Oxygen vacancies in amorphous In–Sn oxide (In:Sn = 5:1), from site to site", "method": "Plane-wave PAW DFT in our DFT code, at the one k-point (¼, ¼, ¼) and at the film's own fixed lattice. r²SCAN found the structures, with the middle of a smooth cutoff at 330 eV in the searches and then at 540 eV. HSE06, DD-PBE0 and HISS are single points at those structures, at 510 eV. DD-PBE0 has 1/ε∞ = 0.242 of exact exchange, by the film's calculated ε∞, and HISS is a double range-separated hybrid. An even number of electrons was relaxed without spin, and then tested for a lower magnetic state in r²SCAN, but in the hybrids only at saddles with a narrow gap. \"HSE06, relaxed\" is no single point, but has each structure converged again in HSE06. At each charge DFT relaxed starting structures about the site, and for a full shell that stayed there a learned potential proposed more. The lowest form at the site was taken, which needn't be the lowest in the cell. Where hops were searched, it then settled, step by step, into any lower minimum that it reaches with its electrons kept, either over less than 0.2 eV or, if that minimum is no hop away, by a way no higher than its lowest hop. Values are for the settled form unless they say otherwise. A vacancy lies at that O site of the perfect film which is left over when all O are matched to those by the least movement, so it can move while trapped electrons stay on some of the same metals. An ionised one often settles at another site, and its main level then includes that move. Annealing, which wasn't done, would let an ionised one find lower sites and the glass close up further about it, and so raise its levels. Where no other start held two electrons, some moved metals or an O by 1 to 3 Å to make room for them, and how fast such a form arises is unknown. A formation energy has the Fermi level at the conduction edge, counts O from ½O₂ and H from ½H₂ at rest, and has Kumagai and Oba's correction for a charge's images. A level (q/q′) is the Fermi level at which those charges tie. Levels are counted from the same method's conduction edge in the perfect cell, with its atoms at rest, so a negative one is in the gap and a positive one in the band. That edge is at Γ, from a 2×2×2 mesh. Electrons that spread over more than a quarter of the atoms are the band's, and give no value. Atoms' shares and charges, lengths and harmonic wavenumbers are r²SCAN's. A free energy adds the ideal gas and three modes for each atom that comes or goes, and no other change in the film's vibrations or edges. To see whether the glass itself had relaxed, each full shell's form was undone, with any missing O put back in the best of up to 25 holes. A form one hop away wasn't, and may include such a gain. It's the end of one of the lowest few hops, and others may end lower. A metal counts as bonded to O and to H within 2.65 and 2.45 Å for In and 2.6 and 2.35 Å for Sn. A bond to O is broken or made if it passes that by 0.15 Å on both sides. Coordinates are in Å from the O, the vacant site, the H or the middle of two H.", "film's_making": "The film is modelled by 6 cubic and periodic cells of 155 atoms, with no surface and no hydrogen of their own. They're fully oxidised (In at +3, Sn at +4), so no cation dopes them, and they have no carriers. A learned potential cooled each from a melt, at 30 K/ps from 1,900 to 700 K, at no pressure. Its cations began mixed at random, and cells so small can't show whether they would separate. 3 more of this film's cells were dropped for beginning to crystallise. r²SCAN relaxed the cells to zero pressure, though a cube keeps a shear stress, mostly of 1 to 2 GPa, and aged them: it put a vacancy (neutral, and +2) or a proton at each O, or a hydride beside each metal atom, relaxed, undid that and relaxed again, and kept forms that were over 0.04 eV lower with no O–O or metal–metal bond. A wider search can still find lower ones. A sputtered or ALD film isn't made so, and its structure may differ.", "known_errors": "A random sample of defects was repeated, across some tens of amorphous oxides of In or Sn with various other cations. At the same structures, 34 r²SCAN levels differed in VASP by 0.03 eV, and 70 formation energies by 0.05 (root mean squares; 2 and 4% of the gap). From each method's conduction edge, 136 levels lay on average 0.53 eV higher in r²SCAN than in the RPA with G₀W₀'s edge, and 0.38 higher in HSE06 (20 and 14% of G₀W₀'s gap). DD-PBE0's and HISS's differed from the RPA's by 2 and 4% of it (root mean squares), though their gaps are 19 and 23% wider. None of those was a one-electron level, or that of a hydroxyl's own search. The following tests are of the same methods in amorphous In–Ga–Zn oxides, and not in this film. At 34 sites r²SCAN's search was repeated with twice the effort and another seed. Of their 60 forms, 49 kept their energy within 0.05 eV. Seven came out lower, by up to 0.4 eV (about 30% of r²SCAN's gap), and four higher, by up to 0.75. Forms in five compositions were relaxed again in cells eight times as large, in r²SCAN at the lower cutoff and with no new search. Some bare vacancies then gave their electrons to the band, and fell by 0.4 to 1.5 eV (30% of r²SCAN's gap or more), so the small cell can hold forms that a film wouldn't. They were all three neutral ones whose filled level lay within 0.3 eV of the conduction edge, three of 13 from there to 0.7, and seven of nine at +1 within 0.6, but none of 13 deeper forms. With electrons kept at the defect, 39 levels moved by 0.05 eV (root mean square; 4% of that gap), and 81 formation energies by 0.06, but 20 others, in which more than five atoms move over 0.5 Å, by 0.18 (15%). Where the ionised vacancy barely stays at its site, how far it settles depends on the search. ", "lab_check": "Nothing that this method gives for defects in this film has been checked against measurements. Against six measured amorphous oxides with Sn or Mg, HSE06's gaps were on average 31% too narrow, and HISS's and DD-PBE0's 12 and 15% off (root mean squares). What follows is of the same method in oxides of In, Ga and Zn alone. We found no measured thermodynamic level or formation energy of this defect in an amorphous film, so those and their trends with composition are unchecked. In crystalline ZnO, each method makes the vacancy deep, with no stable +1 charge, as is observed. Its filled level's depth there was 32% (1.0 eV) less than its absorption peak's energy in HSE06, which misses our bar of 0.8 eV, and 9 to 11% less in DD-PBE0 and HISS. With no bar set, 53 neutral vacancies' filled levels in amorphous InGaZnO₄ were compared with the mean optical depths of states in two sorts of transistor, which were put down to vacancies only by comparison with DFT. On average HSE06's were 17 and 31% too shallow, DD-PBE0's 36 and 13% too deep, and HISS's within 15%. HSE06's gap of amorphous InGaZnO₄ is 21% under measured ones, and DD-PBE0's and HISS's are 8 to 9% over.", "cell": {"atoms": "In50 Sn10 O95", "side_Å": 12.69, "film's_density_g/cm³": 6.92}, "site": "cell 3, site 132 (In4), an O that was chosen at random, apart from its cell's others", "that_O_in_the_perfect_film": {"its_metals_(and_how_many_O_each_has)": "In at 2.19 Å (5 O), In at 2.22 Å (6 O), In at 2.25 Å (5 O), In at 2.37 Å (6 O)", "Bader_charge_e": -1.28, "electron's_potential_energy_over_the_mean_at_O_eV": -0.07, "atoms_within_3.5_Å_xyz": "O 0.00 0.00 0.00; In 1.55 0.87 -1.28; In 0.29 0.05 2.20; In -2.23 -0.15 -0.26; In 0.30 -2.35 -0.02; O -0.08 -1.96 1.97; O 1.09 -1.82 -1.85; O -2.10 0.06 1.90; O -1.89 0.01 -2.29; O -0.17 2.17 2.15; O 1.36 2.81 -0.34; O 3.41 0.45 -0.37; In -0.47 3.44 0.28"}, "cell's_gap_eV": {"r²SCAN": 0.88, "HSE06": 1.86, "DD-PBE0": 2.47, "HISS": 2.81, "HSE06, relaxed": 1.95}, "calculated_static_permittivity_in_the_correction": 17.0, "charges": [{"charge": "+2", "starting_structures": "26, of which 3 went to another place or bonding", "film's_change": {"furthest_move": "O by 0.93 Å", "move_over_0.5_Å": "2 O, 2 In and 1 Sn", "bonds_broken": "3 In–O and 1 Sn–O", "bonds_made": "5 In–O and 1 Sn–O"}, "atoms_within_3.5_Å_xyz": "O 1.03 -1.47 -1.47; In 0.25 -0.06 2.54; In -2.56 -0.49 -0.18; In 0.20 -2.65 0.01; O -2.04 0.03 1.88; O 0.10 -1.97 1.99; O -2.00 0.12 -2.11; O -0.12 2.03 2.13; In 2.13 1.42 -1.47; O -1.84 -2.46 -0.11; O 1.47 2.98 -0.24; O 3.39 0.09 -0.44; In -0.46 3.42 0.23", "formation_energy_eV": {"r²SCAN": 2.14, "HSE06": 2.32, "DD-PBE0": 2.87, "HISS": 3.56, "HSE06, relaxed": 2.33}, "of_which_the_images'_correction_in_r²SCAN_eV": 0.22, "a_lower_form_one_hop_away": {"hop": "the vacancy moves", "barrier_in_r²SCAN_eV": 0.65, "formation_energy_eV": {"r²SCAN": 1.06, "HSE06": 1.15, "DD-PBE0": 1.71, "HISS": 2.3, "HSE06, relaxed": 1.25}}}, {"charge": "+1", "starting_structures": "4, of which 4 gave electrons to the conduction band", "no_form": "r²SCAN found none here, and the hybrids weren't tried."}, {"charge": "0", "starting_structures": "72, of which 49 gave electrons to the conduction band and 8 went to another place or bonding", "trapped_electrons": {"of_the_highest_filled_level": "In with 3 O has 25% (and gains 0.77 e), In with 5 O has 5% (and gains 0.11 e)", "closest_of_those_metals": "In–In at 3.29 Å, against 4.04 in the perfect film"}, "film's_change": {"furthest_move": "In by 0.86 Å", "move_over_0.5_Å": "2 In and 1 O", "bonds_broken": "2 In–O", "bonds_made": "4 In–O"}, "atoms_within_3.5_Å_xyz": "In -1.87 0.43 -0.24; In 0.32 0.00 2.53; O 0.93 -1.68 -1.70; In 0.17 -2.57 -0.04; O -0.03 -1.92 1.89; O -1.95 0.13 2.02; In 2.15 1.45 -1.54; O -1.98 -0.05 -2.31; O -0.06 2.14 2.21; O 1.49 3.01 -0.34; In -0.43 3.35 0.23", "trapped_electrons'_Kohn–Sham_level_eV": {"r²SCAN": -0.03, "HSE06": -0.38, "DD-PBE0": -0.95, "HISS": -0.69, "HSE06, relaxed": -0.64}, "formation_energy_eV": {"r²SCAN": 3.67, "HSE06": 3.55, "DD-PBE0": 3.56, "HISS": 4.14, "HSE06, relaxed": 3.52}}], "level_(+2/0)_from_the_conduction_edge_eV": {"r²SCAN": 0.76, "HSE06": 0.61, "DD-PBE0": 0.35, "HISS": 0.29, "HSE06, relaxed": 0.59}, "that_level_with_the_lower_forms_one_hop_away_eV": {"r²SCAN": 1.3, "HSE06": 1.2, "DD-PBE0": 0.93, "HISS": 0.92, "HSE06, relaxed": 1.13}, "stable_charge_at_the_conduction_edge,_before_any_hop": {"r²SCAN": "+2", "HSE06": "+2", "DD-PBE0": "+2", "HISS": "+2", "HSE06, relaxed": "+2"}, "those_methods_agree_on_it": true, "notes": ["At charge +2, the film doesn't go back once the defect is undone, but in r²SCAN stays 0.19 eV over where it began.", "At charge 0, in r²SCAN, the highest filled level lies over the conduction edge or within 0.3 eV of it, so in a larger cell the band may take its electrons.", "At charge 0, r²SCAN's search found a way under 0.2 eV high on which it gives electrons to the conduction band.", "At charge 0, the first starts gave no form, so further ones moved metals or an O by 1 to 3 Å, and how fast this one arises is unknown.", "At charge 0, a start in which the vacancy went to another site lay 0.6 eV lower in the search."], "note_on_the_runs": "A run of rough relaxations has up to four, with the time of all and the steps of the longest.", "run_times": ["rough r²SCAN relaxations of a search, in our DFT code, 47 runs (154 to 155 atoms): 85 to 2,375 s each on 4 vCPUs (AMD EPYC, Intel Xeon).", "relaxations with a learned potential, and not DFT, 2 runs (154 atoms): 4 to 7 s each on one shared H100.", "r²SCAN relaxation and single point, in our DFT code, 4 runs (154 to 155 atoms): 224 to 266 s each on 8 vCPUs (AMD EPYC, AMD EPYC 9755).", "single points in HSE06, DD-PBE0, HISS, with the search for lower states, in our DFT code, 3 runs (154 to 155 atoms): 35 to 58 s each on one H100.", "HSE06 relaxation and single point, in our DFT code, 3 runs (154 to 155 atoms): 20 s each on one H100.", "the molecule O₂ in each method, in our DFT code (2 atoms): 290 s on 8 vCPUs (AMD EPYC).", "r²SCAN force constants by finite differences, in our DFT code (155 atoms): 428 s on 8 vCPUs (AMD EPYC 9755).", "single points in r²SCAN, HSE06, DD-PBE0, HISS, with the search for lower states, in our DFT code (155 atoms): 120 s on one H100.", "single points in HSE06, with the search for lower states, in our DFT code (155 atoms): 1,050 s on 32 vCPUs (AMD EPYC 9755)."]}